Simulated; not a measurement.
{"formula": "CaMgCu4", "space_group": "F-43m", "property": "plasma frequency and Fermi velocity", "method": {"name": "r²SCAN", "program": "The DFT code and BoltzTraP2 26.3.1", "known_error": "In our tests on 28 metals, its plasma frequencies missed the measured ones by 13% in the median and were mostly too high, most of all in the magnets Fe and FeSn, at 1.7 and 2.6 times the measured."}, "notes": ["BoltzTraP2 interpolated the bands from 195 irreducible k-points. The sums over the Fermi surface are at 300 K, without spin–orbit coupling. The plasma frequency is Drude's, unscreened. All electrons are taken to have one mean free path λ, which isn't calculated. Correlations that make electrons heavier are left out."], "structure": {"cell": {"a": 7.185}, "sites": [["Ca", "4a", 0, 0, 0], ["Mg", "4c", 0.25, 0.25, 0.25], ["Cu", "16e", 0.6239, 0.6239, 0.6239]], "relaxed_in": "r²SCAN", "starting_structure": "a calculated one, made by putting other elements into a structure from the Materials Project or the Crystallography Open Database and relaxing it with the learned potential PET-OMat"}, "values": {"plasma_frequency_eV": 5.76, "rms_fermi_velocity_1e5_m_per_s": 6.05, "resistivity_times_mean_free_path_1e-16_ohm_m2": 9.81}, "ground_state": {"method": "r²SCAN", "program": "dft", "energy_above_hull_meV_per_atom": 0, "magnetic_order": "none"}, "notes_on_the_results": {"notes": ["On their own k-mesh, these sums have 0.54 states per eV and atom at the Fermi level."]}, "run_times": {"this_property": ["r²SCAN single point with band energies, 5 runs (6 atoms, 8×8×8 k-mesh): from 11 s (bands at 35 k-points) to 34 s (bands at 320 k-points) on 4 vCPUs (AMD EPYC), summing to 1.9 min.", "BoltzTraP2, band interpolation and Boltzmann transport, 3 runs (6 atoms, 5 bands): from 10 s (195 irreducible k-points) to 14 s (35 irreducible k-points) on 4 vCPUs (Intel Xeon), summing to 37 s.", "Together these used 10 vCPU-minutes."]}}